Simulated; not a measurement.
{"film": "amorphous In₂O₃", "defect": "one H in an oxygen vacancy", "series": "Single H atoms in oxygen vacancies in amorphous In₂O₃, from site to site", "method": "Plane-wave PAW DFT in our DFT code, at the one k-point (¼, ¼, ¼) and at the film's own fixed lattice. r²SCAN found the structures, with the middle of a smooth cutoff at 330 eV in the searches and then at 540 eV. HSE06, DD-PBE0 and HISS are single points at those structures, at 510 eV. DD-PBE0 has 1/ε∞ = 0.243 of exact exchange, by the film's calculated ε∞, and HISS is a double range-separated hybrid. An even number of electrons was relaxed without spin, and then tested for a lower magnetic state in r²SCAN, but in the hybrids only at saddles with a narrow gap. \"HSE06, relaxed\" is no single point, but has each structure converged again in HSE06. At each charge DFT relaxed starting structures about the site, and for a full shell that stayed there a learned potential proposed more. The lowest form at the site was taken, which needn't be the lowest in the cell. Where hops were searched, it then settled, step by step, into any lower minimum that it reaches with its electrons kept, either over less than 0.2 eV or, if that minimum is no hop away, by a way no higher than its lowest hop. Values are for the settled form unless they say otherwise. Only forms with the H on metal were searched, and a hydroxyl beside trapped electrons may lie lower. Further electrons count as the defect's if a metal within 4.2 Å of the H has a good share of them, so their trap may be a new bond beside it. Some starts at −1 moved metals or an O by 1 to 3 Å to make room for one, and how fast such a form arises is unknown. The learned potential followed up only the first round of those starts, and only where that gave a new or lower form. A formation energy has the Fermi level at the conduction edge, counts O from ½O₂ and H from ½H₂ at rest, and has Kumagai and Oba's correction for a charge's images. A level (q/q′) is the Fermi level at which those charges tie. Levels are counted from the same method's conduction edge in the perfect cell, with its atoms at rest, so a negative one is in the gap and a positive one in the band. That edge is at Γ, from a 2×2×2 mesh. Electrons that spread over more than a quarter of the atoms are the band's, and give no value. Atoms' shares and charges, lengths and harmonic wavenumbers are r²SCAN's. A free energy adds the ideal gas and three modes for each atom that comes or goes, and no other change in the film's vibrations or edges. To see whether the glass itself had relaxed, each full shell's form was undone, with any missing O put back in the best of up to 25 holes. A form one hop away wasn't, and may include such a gain. It's the end of one of the lowest few hops, and others may end lower. In, Ga and Zn count as bonded to O within 2.65, 2.35 and 2.5 Å, and to H within 2.45, 2.2 and 2.25. A bond to O is broken or made if it passes that by 0.15 Å on both sides. Coordinates are in Å from the O, the vacant site, the H or the middle of two H.", "film's_making": "The film is modelled by 7 cubic, periodic and stoichiometric cells of 180 atoms, with no surface and no hydrogen of their own. A learned potential cooled each from a melt, at 30 K/ps from 1,900 to 700 K, at no pressure. Most compositions were cooled more slowly, but those like this one then tend to crystallise. 5 more of this film's cells were dropped for beginning to crystallise. r²SCAN relaxed the cells to zero pressure, though a cube keeps a shear stress of about 1 GPa, and aged them: it put a vacancy (neutral, and +2) or a proton at each O, or a hydride beside each metal atom, relaxed, undid that and relaxed again, and kept any form that was over 0.04 eV lower with no O–O or metal–metal bond. A wider search can still find lower ones. A sputtered or ALD film isn't made so, and its structure may differ.", "known_errors": "At 34 sites r²SCAN's search was repeated with twice the effort and another seed. Of their 60 forms, 49 kept their energy within 0.05 eV. Seven came out lower, by up to 0.4 eV (about 30% of r²SCAN's gap), and four higher, by up to 0.75. Forms in five compositions were relaxed again in cells eight times as large, in r²SCAN at the lower cutoff and with no new search. Some bare vacancies then gave their electrons to the band, and fell by 0.4 to 1.5 eV (30% of r²SCAN's gap or more), so the small cell can hold forms that a film wouldn't. They were all three neutral ones whose filled level lay within 0.3 eV of the conduction edge, three of 13 from there to 0.7, and seven of nine at +1 within 0.6, but none of 13 deeper forms. With electrons kept at the defect, 39 levels moved by 0.05 eV (root mean square; 4% of that gap), and 81 formation energies by 0.06, but 20 others, in which more than five atoms move over 0.5 Å, by 0.18 (15%). At the same structures, 16 r²SCAN levels differed in VASP by 0.04 eV, and 40 formation energies by 0.07 (root mean squares; 3 and 5% of the gap). From each method's conduction edge, 29 levels lay on average 0.57 eV higher in r²SCAN than in the RPA with G₀W₀'s edge, and 0.40 higher in HSE06 (19 and 14% of G₀W₀'s gap). DD-PBE0's and HISS's differed from the RPA's by 2 and 5% of it (root mean squares), though their gaps are 17% wider. Those tests were made before starts that rearrange the film were added at −1. With about twice the starts, that form's energy then stayed within 0.05 eV at 11 of 16 sites, fell at two, by up to 0.7 eV (about half of r²SCAN's gap), and rose at three, by up to 0.5. In cells eight times as large, 20 forms with two electrons trapped beside one H were relaxed again too. Five of the nine whose filled level lay over r²SCAN's conduction edge or within 0.3 eV of it gave them to the band, but none of 11 deeper ones. With their electrons kept, their levels moved by 0.05 eV (root mean square; 3% of r²SCAN's gap). ", "lab_check": "We found no measured thermodynamic level or formation energy of this defect in an amorphous film, so those and their trends with composition are unchecked. In crystalline ZnO, r²SCAN makes H on an O site a shallow donor, as is observed. Five of hydrogen's harmonic wavenumbers in crystalline ZnO and In₂O₃ were 5.3% from measured ones in r²SCAN (root mean square, with the stretches' anharmonicity taken out), which just misses our bar of 5%. This defect's two were 8% low and 5% high. HSE06's gap of amorphous InGaZnO₄ is 21% under measured ones, and DD-PBE0's and HISS's are 8 to 9% over.", "cell": {"atoms": "In72 O108", "side_Å": 13.55, "film's_density_g/cm³": 6.77}, "site": "cell 2, site 110 (In3), an O that was chosen at random, apart from its cell's others", "that_O_in_the_perfect_film": {"its_metals_(and_how_many_O_each_has)": "In at 2.03 Å (6 O), In at 2.05 Å (5 O), In at 2.07 Å (5 O)", "Bader_charge_e": -1.29, "electron's_potential_energy_over_the_mean_at_O_eV": 0.04, "atoms_within_3.5_Å_xyz": "O 0.00 0.00 0.00; In 1.19 0.68 1.50; In -0.30 0.21 -2.02; In -0.98 -1.79 0.31; O 0.34 2.25 -1.83; O -1.29 -1.87 -1.84; O -2.90 -0.54 0.29; O 1.60 -1.44 2.17; O 2.64 1.82 0.10; O 0.50 -3.18 -0.01; O -2.24 0.93 -2.17; O -0.24 0.45 3.26; O -1.40 -1.94 2.29; O 0.73 2.84 1.60"}, "cell's_gap_eV": {"r²SCAN": 1.09, "HSE06": 2.04, "DD-PBE0": 2.66, "HISS": 2.96, "HSE06, relaxed": 2.1}, "calculated_static_permittivity_in_the_correction": 15.9, "charges": [{"charge": "+1", "starting_structures": "28", "hydrogen_is": "H on metal", "hydrogen": [{"nearest_O_Å": 2.798, "its_metals": "In at 1.89 Å (4 O), In at 1.91 Å (5 O)", "Bader_charge_e": -0.43}], "from_the_chosen_site_Å": 0.22, "film's_change": {"furthest_move": "In by 0.83 Å", "move_over_0.5_Å": "1 In", "bonds_made": "1 In–O"}, "atoms_within_3.5_Å_xyz": "H 0.00 0.00 0.00; In -0.50 0.17 -1.82; In 0.94 0.69 1.51; O 0.10 2.25 -1.66; O 1.40 -1.36 2.17; O -1.49 -1.84 -1.76; In -1.63 -2.45 0.33; O 2.40 1.84 0.15; O 0.34 -3.01 -0.05; O -3.06 -0.55 0.42; O 0.46 2.84 1.62; O -0.48 0.47 3.23; O -2.41 0.95 -2.06; O -1.57 -2.01 2.31", "H's_wavenumbers_cm⁻¹": [1469, 786, 480], "formation_energy_eV": {"r²SCAN": 2.59, "HSE06": 2.66, "DD-PBE0": 2.93, "HISS": 3.42, "HSE06, relaxed": 2.67}, "of_which_the_images'_correction_in_r²SCAN_eV": 0.08, "a_lower_form_one_hop_away": {"hop": "from H on metal to a hydroxyl", "barrier_in_r²SCAN_eV": 0.87, "formation_energy_eV": {"r²SCAN": 2.02, "HSE06": 1.99, "DD-PBE0": 2.27, "HISS": 2.87, "HSE06, relaxed": 2.02}}, "to_add_for_a_free_energy_eV": {"for its O, against 0.2 bar of O₂": {"100 °C": -0.38}, "for its H, against 0.05 bar of H₂": {"100 °C": 0.28, "250 °C": 0.4}, "note": "Those two gases can't be in equilibrium together. In H₂, water sets a far lower potential for O, which wasn't calculated."}}, {"charge": "0", "starting_structures": "2, of which 2 gave electrons to the conduction band", "no_form": "r²SCAN found none here, and the hybrids weren't tried."}, {"charge": "−1", "starting_structures": "45, of which 39 gave electrons to the conduction band, 2 went to another place or bonding and 2 trapped their charge elsewhere in the film", "hydrogen_is": "H on metal", "hydrogen": [{"nearest_O_Å": 2.519, "its_metals": "In at 1.76 Å (4 O)", "Bader_charge_e": -0.4}], "trapped_electrons": {"of_the_highest_filled_level": "In with 5 O has 19% (and gains 0.63 e), In with 4 O has 14% (and gains 0.49 e)", "closest_of_those_metals": "In–In at 2.84 Å, against 3.50 in the perfect film"}, "from_the_chosen_site_Å": 2.07, "film's_change": {"furthest_move": "In by 0.52 Å", "move_over_0.5_Å": "1 In"}, "atoms_within_3.5_Å_xyz": "H 0.00 0.00 0.00; In -1.49 0.73 -0.58; O 2.38 -0.33 -0.77; O -0.37 0.85 -2.43; In 1.04 -0.80 -2.27; In -1.95 -0.87 1.90; O -2.58 -1.30 -0.19; O -0.07 -2.49 -1.56; O -0.97 2.82 -0.33; In 2.66 1.42 0.31; O -0.82 -2.56 1.53; O 1.28 2.39 1.53; In -0.36 1.27 2.88; In 0.43 2.87 -1.89", "H's_wavenumbers_cm⁻¹": [1639, 713, 521], "trapped_electrons'_Kohn–Sham_level_eV": {"r²SCAN": 0.15, "HSE06": -0.33, "DD-PBE0": -0.93, "HISS": -0.83, "HSE06, relaxed": -0.45}, "formation_energy_eV": {"r²SCAN": 5.17, "HSE06": 4.82, "DD-PBE0": 4.55, "HISS": 4.87, "HSE06, relaxed": 4.79}, "of_which_the_images'_correction_in_r²SCAN_eV": 0.06, "to_add_for_a_free_energy_eV": {"for its O, against 0.2 bar of O₂": {"100 °C": -0.38}, "for its H, against 0.05 bar of H₂": {"100 °C": 0.29}, "note": "Those two gases can't be in equilibrium together. In H₂, water sets a far lower potential for O, which wasn't calculated."}}], "level_(+1/−1)_from_the_conduction_edge_eV": {"r²SCAN": 1.29, "HSE06": 1.08, "DD-PBE0": 0.81, "HISS": 0.72, "HSE06, relaxed": 1.06}, "that_level_with_the_lower_forms_one_hop_away_eV": {"r²SCAN": 1.57, "HSE06": 1.41, "DD-PBE0": 1.14, "HISS": 1.0, "HSE06, relaxed": 1.38}, "stable_charge_at_the_conduction_edge,_before_any_hop": {"r²SCAN": "+1", "HSE06": "+1", "DD-PBE0": "+1", "HISS": "+1", "HSE06, relaxed": "+1"}, "those_methods_agree_on_it": true, "formation_energy_of_this_site's_vacancy_with_no_H,_before_any_settling_elsewhere,_by_charge_eV": {"+2": {"r²SCAN": 2.42, "HSE06": 2.64, "DD-PBE0": 3.19, "HISS": 3.97, "HSE06, relaxed": 2.62}, "0": {"r²SCAN": 3.3, "HSE06": 3.17, "DD-PBE0": 3.17, "HISS": 3.71, "HSE06, relaxed": 3.15}}, "energy_of_filling_it_from_H₂,_for_each_H,_with_electrons_at_the_conduction_edge_eV": {"from charge 0 to +1": {"r²SCAN": -0.71, "HSE06": -0.52, "DD-PBE0": -0.24, "HISS": -0.28, "HSE06, relaxed": -0.48}, "from charge +2 to +1": {"r²SCAN": 0.17, "HSE06": 0.02, "DD-PBE0": -0.26, "HISS": -0.55, "HSE06, relaxed": 0.04}}, "notes": ["At charge −1, in r²SCAN, the highest filled level lies over the conduction edge or within 0.3 eV of it, so in a larger cell the band may take its electrons."], "note_on_the_runs": "A run of rough relaxations has up to four, with the time of all and the steps of the longest.", "run_times": ["rough r²SCAN relaxations of a search, in our DFT code, 13 runs (180 atoms): 54 to 379 s each on 8 vCPUs (AMD EPYC).", "relaxations with a learned potential, and not DFT (180 atoms): 7 s on one shared H100.", "rough r²SCAN relaxations of a search, in our DFT code, 13 runs (180 atoms): 136 to 1,258 s each on 4 vCPUs (AMD EPYC, Intel Xeon).", "r²SCAN relaxation and single point, in our DFT code, 3 runs (180 atoms): 180 to 234 s each on 8 vCPUs (AMD EPYC).", "single points in HSE06, DD-PBE0, HISS, with the search for lower states, in our DFT code, 2 runs (180 atoms): 42 to 45 s each on one H200.", "HSE06 relaxation and single point, in our DFT code, 2 runs (180 atoms): 24 s each on one H200.", "r²SCAN force constants by finite differences, in our DFT code, 3 runs (180 atoms): 250 to 345 s each on 8 vCPUs (AMD EPYC).", "single points in HSE06, DD-PBE0, HISS, with the search for lower states, in our DFT code (180 atoms): 63 s on one H100.", "HSE06 relaxation and single point, in our DFT code (180 atoms): 49 s on one H100.", "the molecule O₂ in each method, in our DFT code (2 atoms): 53 s on one H200.", "the molecule H₂ in each method, in our DFT code (2 atoms): 69 s on one H200.", "single points in r²SCAN, HSE06, DD-PBE0, HISS, with the search for lower states, in our DFT code (180 atoms): 145 s on one H200.", "single points in HSE06, with the search for lower states, in our DFT code (180 atoms): 43 s on one H200."]}